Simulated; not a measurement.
{"series": "A molecule breaks one of a surface atom's bonds (the proton's relay: none; the surface: Si₀.₅Ge₀.₅(100)-(2×1), with one F on each dimer atom; the site: 2; the bond: to *Si (a back bond); the atom's end groups: F₂; the atom's bonds to the solid: 2; the earlier steps: 1 × F₂)", "what_changes": "the etchant", "about": "These values are gathered from the members' own records, and the series may have further members that aren't given here. A pair of members is compared in the methods that have both. The methods disagree on it if two put it in opposite orders, each by more than any stated margin, and it's otherwise too close to tell if one is within that margin. Signs are counted likewise. A percentage is null where the mean size is within the margin. Agreement between methods doesn't show that they're right.", "quantities": [{"quantity": "the adsorption energy, in eV", "methods_and_checks": ["Plane-wave PAW DFT on slabs in VASP 6.6.1, with no zero-point terms. A learned potential proposed the structures, r²SCAN+rVV10 converged them, and any other method is a single point on those. Where 17 saddles from the same search were set against experiments, mostly for small molecules on silicon and metals, r²SCAN+rVV10's energy from the gas was off by 0.38 eV on average (70% of their mean size), and too low in 16. Against seven measured activation energies of eliminations from silanes, halodisilanes and germanes in the gas, r²SCAN+rVV10 with zero-point terms was off by 0.18 eV on average (8%), and missed our mark on the changes between like reactions (0.28 eV off, or about 100% of their mean size). On those molecules ωB97M-V (7%) and CCSD(T) (5%) met our marks. The highest step of one atom's removal didn't predict the measured activation energies of eight whole etches of Si and SiO₂, and missed our mark. Three of those, all by halogens or their atoms, had a stage for which no path to a stable product was found, and the other five were off by 0.8 eV on average (about 80%). These checks, and any counts of repeated searches, are from calculations in our DFT code, another code. The quickest 26 of 28 steps that were searched afresh in both codes had the same sort of outcome, though in one a search found only a part of the path. Their r²SCAN+rVV10 barriers and other energies differed by a mean 0.018 eV (under 2%), and by at most 0.05 eV but for two reaction energies (0.13 and 0.28 eV), whose searches probably found different products. The other 2 weren't compared. RPBE has no dispersion term, so can put a state that dispersion binds, as it does a large adsorbed molecule, far too high. The methods' agreement is therefore also counted without it."], "members": [{"member": "F₂", "note": "Its own record lists a doubt. A search for the etchant's first reaction there has a record of its own.", "r²SCAN+rVV10": -0.19, "HSE06-D3(BJ)": -0.01, "rev-vdW-DF2": -0.12, "RPBE": 0.2}, {"member": "HF", "note": "Its own record lists a doubt.", "r²SCAN+rVV10": -0.53, "HSE06-D3(BJ)": -0.39, "rev-vdW-DF2": -0.43, "RPBE": 0.02}], "agreement": {"margin": 0.03, "all methods but RPBE": {"on_each_member's_sign": {"agree": 1, "disagree": 0, "too_close_to_tell": 1}, "on_each_pair's_order": {"agree": 1, "disagree": 0}}, "all methods": {"on_each_member's_sign": {"agree": 0, "disagree": 1, "too_close_to_tell": 1}, "on_each_pair's_order": {"agree": 1, "disagree": 0}}, "HSE06-D3(BJ) against r²SCAN+rVV10": {"on_each_member's_sign": {"agree": 1, "disagree": 0, "too_close_to_tell": 1}, "on_each_pair's_order": {"agree": 1, "disagree": 0}, "mean_difference": 0.16, "mean_absolute_difference_as_percent_of_the_mean_size": 44.4, "mean_absolute_difference_in_changes_between_members_as_percent_of_their_mean_size": 11.8}, "rev-vdW-DF2 against r²SCAN+rVV10": {"on_each_member's_sign": {"agree": 2, "disagree": 0}, "on_each_pair's_order": {"agree": 1, "disagree": 0}, "mean_difference": 0.085, "mean_absolute_difference_as_percent_of_the_mean_size": 23.6, "mean_absolute_difference_in_changes_between_members_as_percent_of_their_mean_size": 8.8}, "RPBE against r²SCAN+rVV10": {"on_each_member's_sign": {"agree": 0, "disagree": 1, "too_close_to_tell": 1}, "on_each_pair's_order": {"agree": 1, "disagree": 0}, "mean_difference": 0.47, "mean_absolute_difference_as_percent_of_the_mean_size": 130.6, "mean_absolute_difference_in_changes_between_members_as_percent_of_their_mean_size": 47.1}}}, {"quantity": "the reaction energy, in eV", "methods_and_checks": ["Plane-wave PAW DFT on slabs in VASP 6.6.1, with no zero-point terms. A learned potential proposed the structures, r²SCAN+rVV10 converged them, and any other method is a single point on those. Where 17 saddles from the same search were set against experiments, mostly for small molecules on silicon and metals, r²SCAN+rVV10's energy from the gas was off by 0.38 eV on average (70% of their mean size), and too low in 16. Against seven measured activation energies of eliminations from silanes, halodisilanes and germanes in the gas, r²SCAN+rVV10 with zero-point terms was off by 0.18 eV on average (8%), and missed our mark on the changes between like reactions (0.28 eV off, or about 100% of their mean size). On those molecules ωB97M-V (7%) and CCSD(T) (5%) met our marks. The highest step of one atom's removal didn't predict the measured activation energies of eight whole etches of Si and SiO₂, and missed our mark. Three of those, all by halogens or their atoms, had a stage for which no path to a stable product was found, and the other five were off by 0.8 eV on average (about 80%). These checks, and any counts of repeated searches, are from calculations in our DFT code, another code. The quickest 26 of 28 steps that were searched afresh in both codes had the same sort of outcome, though in one a search found only a part of the path. Their r²SCAN+rVV10 barriers and other energies differed by a mean 0.018 eV (under 2%), and by at most 0.05 eV but for two reaction energies (0.13 and 0.28 eV), whose searches probably found different products. The other 2 weren't compared. RPBE has no dispersion term, so can put a state that dispersion binds, as it does a large adsorbed molecule, far too high. The methods' agreement is therefore also counted without it."], "members": [{"member": "F₂", "note": "Its own record lists a doubt. A search for the etchant's first reaction there has a record of its own. It's to the lowest product found. The first search's product gives -7.66 eV in r²SCAN+rVV10.", "r²SCAN+rVV10": -7.88, "HSE06-D3(BJ)": -7.55, "rev-vdW-DF2": -7.38, "RPBE": -6.78}, {"member": "HF", "note": "Its own record lists a doubt.", "r²SCAN+rVV10": -1.31, "HSE06-D3(BJ)": -1.06, "rev-vdW-DF2": -1.1, "RPBE": -0.77}], "agreement": {"margin": 0.03, "all methods but RPBE": {"on_each_member's_sign": {"agree": 2, "disagree": 0}, "on_each_pair's_order": {"agree": 1, "disagree": 0}}, "all methods": {"on_each_member's_sign": {"agree": 2, "disagree": 0}, "on_each_pair's_order": {"agree": 1, "disagree": 0}}, "HSE06-D3(BJ) against r²SCAN+rVV10": {"on_each_member's_sign": {"agree": 2, "disagree": 0}, "on_each_pair's_order": {"agree": 1, "disagree": 0}, "mean_difference": 0.29, "mean_absolute_difference_as_percent_of_the_mean_size": 6.3, "mean_absolute_difference_in_changes_between_members_as_percent_of_their_mean_size": 1.2}, "rev-vdW-DF2 against r²SCAN+rVV10": {"on_each_member's_sign": {"agree": 2, "disagree": 0}, "on_each_pair's_order": {"agree": 1, "disagree": 0}, "mean_difference": 0.355, "mean_absolute_difference_as_percent_of_the_mean_size": 7.7, "mean_absolute_difference_in_changes_between_members_as_percent_of_their_mean_size": 4.4}, "RPBE against r²SCAN+rVV10": {"on_each_member's_sign": {"agree": 2, "disagree": 0}, "on_each_pair's_order": {"agree": 1, "disagree": 0}, "mean_difference": 0.82, "mean_absolute_difference_as_percent_of_the_mean_size": 17.8, "mean_absolute_difference_in_changes_between_members_as_percent_of_their_mean_size": 8.5}}}]}